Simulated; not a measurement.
{"material": "amorphous Tb₀.₈B₀.₂O₁.₅ on 4H-SiC", "family": "amorphous insulators on GaN and silicon carbide", "design": {"channel": "4H-SiC", "host": "Tb", "guest": "B", "share": 0.2, "nitrogen": 0}, "what": "one cell of amorphous Tb₀.₈B₀.₂O₁.₅", "formula": "Tb32B8O60", "method": "Quenched from the melt with the learned potential PET-MAD, which also gave the vibrations, and relaxed with its cell in r²SCAN (our DFT code). The gap with vibrations is from one snapshot, so its difference from the gap at rest is noisy. A gap is at Γ. It passes over one filled level for every 20 anions, and up to as many empty ones that are spread over fewer than ten atoms. The optical permittivity is from r²SCAN in VASP.", "check_against_measurements": {"summary": "Barriers for holes were compared with 18 photoemission values from three groups, mostly of simple oxides on GaN. A change of insulator within one group's values was 0.63 eV off, against 1.03 eV for predicting no change, but among the metal oxides alone it was hardly better than predicting no change. Barriers for electrons failed the same check (1.6 eV off, no better than no change), and oxynitrides, the interface's own dipole and the other properties are unchecked.", "properties": {"barrier for holes": {"bar": "missed, with an error in a change of 0.63 eV, where 0.5 was allowed and predicting no change gives 1.03", "least_change_taken_as_resolved": "0.65 eV"}}, "failed": {"barrier for electrons": "an error in a change of 1.63 eV, against a bar of 0.50 and 1.60 for predicting no change"}}, "known_limit": "Against 12 measured cases on GaN and SiC, ten of this method's conduction edges were within about 0.8 eV, as often high as low. MgO's was about 3 eV too low, and that of an oxide of Al and Ti 1.5 eV too high. So a change in the barrier for electrons between insulators was no better than predicting none. Where our DFT code holds a lanthanide's 4f shell in the core, it uses pslibrary's PAW files with an added f projector. That projector was set by agreement with VASP, so a repeat in VASP isn't wholly independent.", "caveats": ["The learned potential treated Tb as Y. DFT has Tb with its 4f shell in the core, so the edges leave out any 4f levels.", "By our own rule, a cell is partly crystallised if its cations' strongest Bragg peak is over half a perfect crystal's. Glassy ones have 0.15 to 0.4 of it, and some lie between.", "The hybrid's gaps of these glasses can miss those of real films by about 2 eV either way. Silica's is 9.9 eV against a measured 8.9 (Afanas'ev and Stesmans, 2000), and MgO's barriers on GaN are 2.3 eV for holes and 0.1 for electrons, against a measured 1.2 and 2.8 (Supardan and colleagues, 2019)."], "quench_ps": 13.8, "partly_crystallised": false, "density_g_cm3": 7.281, "optical_permittivity_zz": 3.682, "gap_ev": {"r2scan": 4.21, "hse06": 5.221, "dielectric_dependent_pbe0": 6.153, "dielectric_dependent_pbe0_with_vibrations": 5.841}, "cations": {"B": {"anions_around": 3.125, "median_bond_angstrom": 1.376}, "Tb": {"anions_around": 6.5, "median_bond_angstrom": 2.317}}, "largest_force_left_ev_angstrom": 0.062, "structure_from_learned_potential": {"lattice_angstrom": [[11.168, 0.0, 0.0], [0.0, 11.168, 0.0], [0.0, 0.0, 11.168]], "sites_fractional": [["O", 0.631, 0.0438, 0.9905], ["Tb", 0.4355, 0.0674, 0.0389], ["O", 0.5029, 0.3451, 0.306], ["O", 0.8865, 0.6097, 0.1919], ["Tb", 0.8857, 0.5054, 0.3519], ["Tb", 0.4741, 0.4128, 0.126], ["O", 0.1442, 0.5314, 0.5552], ["Tb", 0.4255, 0.1573, 0.6218], ["O", 0.0776, 0.37, 0.0137], ["O", 0.2822, 0.4709, 0.8956], ["Tb", 0.2183, 0.2733, 0.9101], ["O", 0.2635, 0.0244, 0.6415], ["Tb", 0.9838, 0.7483, 0.8981], ["O", 0.2418, 0.7548, 0.2444], ["O", 0.44, 0.9357, 0.8875], ["B", 0.258, 0.8472, 0.1666], ["Tb", 0.6599, 0.2264, 0.3013], ["Tb", 0.7424, 0.2033, 0.9373], ["O", 0.7964, 0.3616, 0.2374], ["Tb", 0.7459, 0.9443, 0.1268], ["O", 0.1009, 0.1174, 0.1727], ["O", 0.3112, 0.2846, 0.7319], ["Tb", 0.75, 0.6374, 0.0679], ["B", 0.1105, 0.0079, 0.2234], ["O", 0.5984, 0.7644, 0.781], ["O", 0.0382, 0.6702, 0.39], ["O", 0.8443, 0.1272, 0.5364], ["O", 0.3888, 0.5719, 0.3407], ["O", 0.7914, 0.3577, 0.7889], ["Tb", 0.2344, 0.5775, 0.7377], ["Tb", 0.0333, 0.0314, 0.9912], ["O", 0.3959, 0.5977, 0.0851], ["B", 0.1667, 0.3713, 0.2792], ["O", 0.3707, 0.5971, 0.5892], ["O", 0.3663, 0.8717, 0.119], ["O", 0.4093, 0.2707, 0.9925], ["O", 0.5523, 0.5382, 0.8876], ["O", 0.5816, 0.4126, 0.655], ["O", 0.2764, 0.8421, 0.5296], ["Tb", 0.0114, 0.7594, 0.2142], ["Tb", 0.4689, 0.7233, 0.9328], ["Tb", 0.469, 0.3697, 0.8193], ["B", 0.7311, 0.3829, 0.1237], ["O", 0.684, 0.5394, 0.394], ["O", 0.3383, 0.0402, 0.4479], ["O", 0.3619, 0.311, 0.5045], ["Tb", 0.947, 0.0297, 0.6894], ["O", 0.6557, 0.4892, 0.1305], ["Tb", 0.9389, 0.4433, 0.8815], ["Tb", 0.5376, 0.9914, 0.4055], ["O", 0.581, 0.181, 0.4887], ["O", 0.0571, 0.9182, 0.8245], ["O", 0.0884, 0.6726, 0.0354], ["O", 0.8386, 0.3319, 0.4825], ["O", 0.5606, 0.1888, 0.7709], ["O", 0.0532, 0.193, 0.6334], ["O", 0.1555, 0.9181, 0.1364], ["Tb", 0.987, 0.6929, 0.5735], ["B", 0.8738, 0.2187, 0.4542], ["O", 0.8307, 0.6158, 0.8858], ["O", 0.0707, 0.4414, 0.2511], ["O", 0.2678, 0.3692, 0.2049], ["B", 0.0445, 0.2448, 0.7428], ["O", 0.7814, 0.0762, 0.7756], ["O", 0.9068, 0.8694, 0.0312], ["Tb", 0.2602, 0.9305, 0.8115], ["O", 0.0166, 0.1782, 0.843], ["B", 0.7089, 0.5963, 0.4973], ["Tb", 0.963, 0.2747, 0.1613], ["O", 0.0717, 0.9607, 0.3252], ["Tb", 0.4618, 0.7189, 0.2335], ["O", 0.872, 0.1228, 0.063], ["O", 0.2356, 0.0763, 0.945], ["O", 0.6137, 0.7761, 0.0947], ["Tb", 0.1782, 0.34, 0.5663], ["O", 0.3195, 0.7409, 0.8008], ["O", 0.502, 0.8052, 0.4038], ["Tb", 0.2027, 0.5266, 0.0736], ["O", 0.5211, 0.9655, 0.6155], ["Tb", 0.6099, 0.971, 0.7947], ["O", 0.6198, 0.64, 0.5679], ["O", 0.0478, 0.636, 0.754], ["O", 0.8247, 0.5944, 0.5442], ["O", 0.8486, 0.8477, 0.2658], ["O", 0.9134, 0.1817, 0.3449], ["Tb", 0.4735, 0.768, 0.6052], ["Tb", 0.492, 0.4687, 0.4739], ["Tb", 0.7103, 0.2532, 0.6394], ["Tb", 0.2439, 0.6591, 0.4318], ["O", 0.1608, 0.2927, 0.3726], ["B", 0.2876, 0.9648, 0.5346], ["O", 0.8251, 0.3796, 0.0305], ["O", 0.9292, 0.8794, 0.5684], ["O", 0.4732, 0.0994, 0.2364], ["O", 0.7052, 0.0321, 0.3054], ["Tb", 0.8871, 0.9797, 0.3954], ["Tb", 0.3498, 0.2206, 0.3323], ["O", 0.0787, 0.3628, 0.7555], ["Tb", 0.681, 0.57, 0.7508], ["O", 0.6462, 0.2818, 0.102]]}, "structure_after_r2scan": {"lattice_angstrom": [[11.214, -0.199, -0.01], [-0.199, 11.02, 0.262], [-0.01, 0.262, 11.326]], "sites_fractional": [["O", 0.6297, 0.0434, 0.9889], ["Tb", 0.4368, 0.0635, 0.0393], ["O", 0.505, 0.3513, 0.2971], ["O", 0.8941, 0.6067, 0.1843], ["Tb", 0.8837, 0.5063, 0.3522], ["Tb", 0.4801, 0.4121, 0.1093], ["O", 0.1402, 0.5357, 0.5595], ["Tb", 0.4248, 0.1563, 0.6194], ["O", 0.0774, 0.3757, 0.0108], ["O", 0.2896, 0.4722, 0.9071], ["Tb", 0.2191, 0.2754, 0.9156], ["O", 0.2565, 0.0269, 0.6416], ["Tb", 0.9885, 0.7477, 0.8984], ["O", 0.235, 0.7512, 0.2458], ["O", 0.4392, 0.927, 0.8931], ["B", 0.2557, 0.8506, 0.1726], ["Tb", 0.6559, 0.225, 0.2983], ["Tb", 0.7464, 0.2046, 0.936], ["O", 0.7953, 0.3638, 0.2316], ["Tb", 0.745, 0.9472, 0.1302], ["O", 0.1007, 0.1247, 0.1679], ["O", 0.3102, 0.2899, 0.7307], ["Tb", 0.7576, 0.6539, 0.0658], ["B", 0.1105, 0.0146, 0.2239], ["O", 0.6015, 0.7632, 0.7808], ["O", 0.0311, 0.6654, 0.3911], ["O", 0.8427, 0.1225, 0.5342], ["O", 0.3798, 0.5681, 0.344], ["O", 0.7941, 0.3616, 0.7846], ["Tb", 0.2335, 0.5662, 0.7417], ["Tb", 0.0342, 0.0289, 0.9919], ["O", 0.3987, 0.5988, 0.0891], ["B", 0.1681, 0.3693, 0.2782], ["O", 0.3712, 0.582, 0.593], ["O", 0.3652, 0.878, 0.1295], ["O", 0.413, 0.2652, 0.9873], ["O", 0.5508, 0.5316, 0.8845], ["O", 0.5889, 0.4126, 0.6507], ["O", 0.259, 0.8399, 0.5414], ["Tb", 0.0135, 0.7613, 0.2153], ["Tb", 0.4695, 0.7142, 0.9298], ["Tb", 0.4736, 0.3628, 0.8119], ["B", 0.7344, 0.3828, 0.1158], ["O", 0.6873, 0.554, 0.3946], ["O", 0.3336, 0.0382, 0.4512], ["O", 0.366, 0.3098, 0.5011], ["Tb", 0.9457, 0.0306, 0.6886], ["O", 0.6643, 0.4904, 0.1136], ["Tb", 0.9434, 0.4498, 0.8749], ["Tb", 0.5285, 0.9877, 0.4091], ["O", 0.5798, 0.1822, 0.487], ["O", 0.0576, 0.9223, 0.8255], ["O", 0.1034, 0.689, 0.0346], ["O", 0.8384, 0.3296, 0.474], ["O", 0.5593, 0.1832, 0.7664], ["O", 0.0476, 0.2037, 0.6387], ["O", 0.1574, 0.9257, 0.1428], ["Tb", 0.992, 0.6888, 0.5765], ["B", 0.8715, 0.2154, 0.4493], ["O", 0.8297, 0.6189, 0.8862], ["O", 0.0754, 0.4416, 0.2468], ["O", 0.2656, 0.3633, 0.2006], ["B", 0.0468, 0.251, 0.7474], ["O", 0.7821, 0.0814, 0.7734], ["O", 0.8996, 0.8585, 0.031], ["Tb", 0.2607, 0.9267, 0.812], ["O", 0.0176, 0.1804, 0.8472], ["B", 0.7111, 0.604, 0.4998], ["Tb", 0.961, 0.2789, 0.1578], ["O", 0.0691, 0.9652, 0.3252], ["Tb", 0.4599, 0.7199, 0.2337], ["O", 0.8719, 0.1163, 0.0635], ["O", 0.2382, 0.0708, 0.9429], ["O", 0.6112, 0.778, 0.0978], ["Tb", 0.1846, 0.344, 0.5654], ["O", 0.3272, 0.7359, 0.7895], ["O", 0.472, 0.7989, 0.4117], ["Tb", 0.2024, 0.5291, 0.0784], ["O", 0.5125, 0.963, 0.6193], ["Tb", 0.6078, 0.9715, 0.7968], ["O", 0.6233, 0.6501, 0.5656], ["O", 0.0464, 0.6238, 0.7637], ["O", 0.8233, 0.5921, 0.5517], ["O", 0.8475, 0.8428, 0.2665], ["O", 0.9104, 0.1807, 0.3427], ["Tb", 0.4685, 0.7607, 0.6162], ["Tb", 0.4951, 0.4702, 0.4696], ["Tb", 0.7153, 0.2534, 0.6372], ["Tb", 0.2474, 0.6642, 0.4354], ["O", 0.1632, 0.2946, 0.3771], ["B", 0.2784, 0.9637, 0.5399], ["O", 0.8301, 0.3757, 0.0264], ["O", 0.9301, 0.8768, 0.5724], ["O", 0.4736, 0.1016, 0.2396], ["O", 0.7002, 0.0237, 0.309], ["Tb", 0.8843, 0.9736, 0.3971], ["Tb", 0.35, 0.2227, 0.3311], ["O", 0.0887, 0.3687, 0.7591], ["Tb", 0.6856, 0.5725, 0.7495], ["O", 0.6478, 0.2792, 0.0976]]}, "run_times": ["r²SCAN and HSE06 on the channel's crystal in our DFT code (8 atoms): 8 s on 16 vCPUs (Intel Xeon).", "melt, quench and vibrations of the glass with PET-MAD, 6 runs (100 atoms): 1,141 to 2,041 s each on 4 vCPUs (AMD EPYC, Intel Xeon).", "r²SCAN relaxation of the glass in our DFT code, 6 runs (100 atoms): 145 to 652 s each on 16 vCPUs (AMD EPYC).", "levels of the glass in our DFT code, once with HSE06 and twice with dielectric-dependent PBE0, 6 runs (100 atoms): 186 to 471 s each on 16 vCPUs (AMD EPYC, Intel Xeon).", "melt and quench of the insulator on the channel with PET-MAD, 10 runs (280 atoms): 829 to 5,136 s each on 16 vCPUs (AMD EPYC, Intel Xeon).", "r²SCAN relaxation of the stack in our DFT code, 10 runs (376 atoms): 219 to 445 s each on 16 vCPUs (AMD EPYC)."]}